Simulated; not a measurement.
{"title": "Selective deposition: the packing of a layer of aniline on dried amorphous SiO₂, with strained, exposed Si and 1.4 free OH per nm²", "series": [{"series": "Selective deposition: a layer of aniline on each surface", "what_changes": "the surface"}, {"series": "Selective deposition: a layer of each inhibitor on dried amorphous SiO₂, with strained, exposed Si and 1.4 free OH per nm²", "what_changes": "the inhibitor"}], "layer": "a layer of C₆H₆N and H from aniline, held by N–Si bonds, in which each molecule has opened one of the face's own bonds", "equation": "aniline → C₆H₆N* + H*", "notation": "A star marks what is bound to the surface. The bonds to the face that are named or listed are only those of each molecule's largest fragment.", "method": {"slab": "The slab was cut from a glass that the learned potential PET-MAD-S 1.6 quenched from the melt, and that r²SCAN+rVV10 relaxed to zero stress. Its lower part is held, and the cut bonds there are capped with H or OH. That potential chose which silanols to condense, and annealed the top, and r²SCAN+rVV10 then chose among several forms. For this record DFT relaxed all but the 34 held atoms of the slab's 95 (Si₂₉H₈O₅₈), in a periodic cell of 12.05 by 12.04 Å at 91° (1.45 nm²) that is 30 Å high.", "dft": "Plane-wave PAW DFT, with a cutoff of 540 eV (around which the plane waves fade out), the Γ point alone, Gaussian smearing of 0.01 eV and a dipole correction. Each gas is one molecule in a box, at the same cutoff. Structures were converged on r²SCAN+rVV10's own forces, nearly always to 0.04 eV/Å, and to 0.1 unless a doubt says otherwise, by our optimiser, in which a learned potential only chooses the next point. Each energy is then a single point with a search for lower electronic states, magnetic ones included. The values in HSE06-D3(BJ), optB88-vdW, rev-vdW-DF2 and ωB97M-V are such single points on r²SCAN+rVV10's structures, and not those methods' own minima or saddles.", "form": "Its form is the product of a first reaction on the clean face: scission of its N–H bond. Our rule on r²SCAN+rVV10's rates picked it as the likeliest to last, of the forms that were calculated. Each molecule adds across a bond of the face's, which opens. The first takes the best of those, which may be a strained one.", "search": "Molecules were added one at a time, from 261 starts in all, which the potential PET-MAD (PET-MAD-S 1.6, learned from r²SCAN without spin), with D3(BJ) added, relaxed and ranked. In that search each took the lowest site that was left, and the earlier ones kept theirs, though DFT may have preferred other sites at each coverage. The best were also annealed from 450 K with a second learned potential. At each listed coverage DFT took a few steps from the best few of each search, and relaxed the lowest. A lower packing may exist."}, "known_errors": ["This method's transition states missed our check against measurements: r²SCAN+rVV10 put 18 of 19, mostly of small molecules on silicon and metals, lower against the gas than experiments do, and was off by 0.38 eV on average (76% of their mean size, or 3.7 decades in a rate at 250 °C), and rev-vdW-DF2 by 0.30 eV (59%). A second check judged r²SCAN+rVV10's mean errors by pass marks that we fixed beforehand. Its measurements are mostly of small molecules, and its desorptions mostly of weakly bound ones, near 200 K. The 55 free-energy barriers to desorption from metals were 22% off, mostly too high, which passes, but is no better than guessing one value for all (rev-vdW-DF2 was 30% off, mostly too low, and misses). Without Au and Ag r²SCAN+rVV10's error is 32%, which would miss. The 31 on bare oxides and graphite were 18% off, which passes (rev-vdW-DF2 was 29% off, and misses). The 20 prefactors of desorption were 1.5 decades off, mostly too high, which only just passes, but is no better than guessing one value for all. The 16 free-energy barriers to a first reaction on metals were 26% off, mostly too low, which misses (rev-vdW-DF2 was 26% off, mostly too low, and misses). The 14 free-energy barriers to a layer's decomposition on metals were 51% off, mostly too high, which misses, and is no better than guessing one value for all (rev-vdW-DF2 was 50% off, and misses). The worst was four times too high, in a perfect layer that left its fragments no free site, and 3 more layers gave no value. The 10 chances that a precursor reacts at a collision were 4.2 decades off, too high in 8, which misses, and is no better than guessing one value for all (rev-vdW-DF2 was 4.0 decades off, too high in 8, and misses). About half of those references are our estimates from the dose that saturates a face, whereas the calculation is for its best site. The 12 chances that H₂ or CH₄ reacts at a collision with a metal were 1.6 decades off, too high in 12, which passes (rev-vdW-DF2 was 1.0 decades off, too high in 10, and passes). The 43 full layers' densities were 27% off, which misses. On metals the outcome was right for 42 of 43 molecules that react on heating, and 18 of 27 that leave whole, which misses. Another 5 of its slowest cases hadn't ended. No rate was checked for a precursor of Mo, Ru or Hf, on a native oxide, or for any precursor on a layer.", "Of 30 random early layers that were searched again, twice as hard and from another seed, 28 (nine on conductors) were compared in r²SCAN+rVV10, as the other two had since been given another form. The full layer's count changed in 10 (36%), by one molecule in seven and by two in three, so its density is rough. At the same coverage the mean energy of adding moved by 0.05 eV on average (4% of its mean size), either way. The first molecule's moved by over 0.1 eV in five, and by 0.69 eV (32%) at most.", "This is one patch of 1.5 nm² of one glass, whose sites differ from each other and from other patches'. It has strained small rings, and hollows about 5 Å deep. Its two silanols are a vicinal pair, with no hydrogen bond. One top Si is strongly flattened, and may be unusually reactive.", "Every molecule takes one form, that of the first on the clean face, and counts only if it lies about as close to the face as that. Later reactions, such as further bonds to the face or cross-links, are left out, as are the barriers to adding each molecule. The cell holds a whole number of molecules, so the density comes in steps of 0.69 per nm². A real layer has disorder and gaps that so small a cell can't show.", "Energies are electronic ones, extrapolated to no smearing, with no zero-point, thermal or entropy terms and no spin–orbit coupling. They hold for this slab and coverage, and the slab's size wasn't varied for this case.", "These are calculated steps on ideal slabs, and no forecast of whether or where a film grows, even where the methods agree. A rule that we built on such steps called 22 of 50 published cases of selective deposition rightly (44%), where always saying “no selectivity” gets 25.", "The dried SiO₂ slab isn't in its lowest form. The values here count from the slab as it was prepared, unless they say otherwise."], "doubts": ["Some of these results are doubtful; see the notes after them."], "coverages": {"about": "An energy of adding is the equation's, for each molecule that was added since the row before, and is negative where that is favourable. Heights are those of each molecule's top atom above the clean face's four highest heavy atoms. The hidden share and the widest opening (a circle's diameter) are of the molecules' van der Waals spheres, seen from straight above. The spacing is the mean distance to the nearest molecule's foot. Charges are Bader's, for each molecule's largest fragment. All but the energies are r²SCAN+rVV10's.", "in_order": [{"molecules": 0, "per_nm2": 0.0, "protons_on_the_face": {"O–H": 2}, "dipole_e_Å": -0.41, "levels_from_the_vacuum_eV": {"highest_filled": -8.0, "lowest_empty": -2.2}}, {"molecules": 1, "per_nm2": 0.7, "energy_of_adding_eV": {"r²SCAN+rVV10": -2.66, "rev-vdW-DF2": -2.34, "optB88-vdW": -2.59, "HSE06-D3(BJ)": -2.81, "ωB97M-V": -2.67}, "bonds_to_the_face": {"N–Si": {"for_each_molecule": 1.0, "mean_Å": 1.7}}, "heights_Å": [3.1], "spacing_Å": 12.0, "hidden_share": 0.24, "widest_opening_Å": 8.0, "charge_e": -0.77, "protons_on_the_face": {"O–H": 3}, "dipole_e_Å": -0.28, "levels_from_the_vacuum_eV": {"highest_filled": -5.78, "lowest_empty": -1.82}}, {"molecules": 2, "per_nm2": 1.4, "is": "the full layer", "bonds_to_the_face": {"N–Si": {"for_each_molecule": 1.0, "mean_Å": 1.72}}, "hydrogen_bonds": {"the face's O–H to its N": {"for_each_molecule": 0.5, "mean_Å": 1.77}}, "heights_Å": [2.5, 3.2], "spacing_Å": 5.7, "hidden_share": 0.47, "widest_opening_Å": 5.3, "charge_e": -0.76, "protons_on_the_face": {"O–H": 4}, "dipole_e_Å": -0.2, "levels_from_the_vacuum_eV": {"highest_filled": -5.55, "lowest_empty": -1.51}}, {"molecules": 3, "per_nm2": 2.1, "is": "one more than the full layer", "bonds_to_the_face": {"N–Si": {"for_each_molecule": 1.0, "mean_Å": 1.72}}, "hydrogen_bonds": {"the face's O–H to its N": {"for_each_molecule": 0.3, "mean_Å": 1.88}}, "heights_Å": [3.3, 4.0, 5.6], "spacing_Å": 4.1, "hidden_share": 0.56, "widest_opening_Å": 4.6, "charge_e": -0.78, "protons_on_the_face": {"O–H": 5}, "dipole_e_Å": -0.22, "levels_from_the_vacuum_eV": {"highest_filled": -5.24, "lowest_empty": -1.45}}]}, "full_layer": {"criterion": "By our own criterion the layer is full once further molecules would each gain over 1.2 eV less than the first, on average. That includes 0.7 eV, as its first molecule lies deeper than in the separate calculation on the clean face. The rest is the least limit that we use.", "molecules": 2, "per_nm2": 1.4, "count_by_each_method_among_the_listed_coverages": {"r²SCAN+rVV10": 2, "rev-vdW-DF2": 2, "optB88-vdW": 2, "HSE06-D3(BJ)": 2, "ωB97M-V": 2}}, "values": [{"quantity": "the energy of adding the first molecule", "eV": {"r²SCAN+rVV10": -2.66, "rev-vdW-DF2": -2.34, "optB88-vdW": -2.59, "HSE06-D3(BJ)": -2.81, "ωB97M-V": -2.67}, "agreement": "The slab's 5 methods with dispersion agree on the sign, and span 0.47 eV, or 18% of r²SCAN+rVV10's value."}, {"quantity": "the mean energy of adding a molecule, up to the full layer", "eV": {"r²SCAN+rVV10": -2.21, "rev-vdW-DF2": -1.93, "optB88-vdW": -2.16, "HSE06-D3(BJ)": -2.35, "ωB97M-V": -2.22}, "agreement": "The slab's 5 methods with dispersion agree on the sign, and span 0.42 eV, or 19% of r²SCAN+rVV10's value."}], "structure": {"about": "The full layer as r²SCAN+rVV10 relaxed it, in Å, without the hydrogens on carbon. The vacuum lies along +z.", "cell_in_the_plane": [[12.05, 0.0], [-0.18, 12.04]], "molecules": ["N 10.88 1.16 16.04; C 12.17 1.61 16.36; C 12.39 2.38 17.51; C 13.67 2.82 17.81; C 14.74 2.53 16.98; C 14.53 1.76 15.84; C 13.25 1.30 15.54; H 10.19 1.37 16.74; H 7.94 10.80 14.84", "N 7.45 5.68 15.88; C 6.05 5.95 16.03; C 5.60 6.82 17.02; C 4.24 7.00 17.23; C 3.32 6.31 16.45; C 3.77 5.47 15.43; C 5.13 5.29 15.21; H 7.91 5.80 16.78; H 7.51 3.91 15.91"], "atoms_of_the_face_that_they_are_bonded_to": "Si 10.23 0.78 14.51; Si 8.41 6.51 14.70; O 7.04 10.47 14.95; O 7.54 2.92 16.06"}, "notes_on_the_results": {"doubts": ["The layer that we call full hides 47% of the face, not counting the face's own groups, and has an opening 5.3 Å wide. One more molecule can be added, and only our criterion on its energy stops the layer there.", "Its first molecule's energy is -2.66 eV in r²SCAN+rVV10, where the separate calculation of its reactions on the clean face gave -1.99, at another site or in another pose or cell.", "The layer with a hole lies 1.3 eV above the best packing of as many molecules, and one of its face's atoms is 2.4 Å from its place on the clean face. So the hole may be more reactive than a site that was never filled."]}, "run_times": ["search for a layer's packing with the learned potential PET-MAD and D3(BJ), 3 runs (109 to 137 atoms): 491 to 650 s each on 32 vCPUs (Intel Xeon).", "r²SCAN+rVV10 relaxation, with the learned potential PET-MAD choosing the steps, 3 runs (95 to 109 atoms): 20 to 228 s each on 16 vCPUs (AMD EPYC).", "r²SCAN+rVV10 single point, with a search for lower electronic states, 6 runs (95 to 137 atoms): 41 to 280 s each on 16 vCPUs (AMD EPYC, Intel Xeon).", "anneals by molecular dynamics, and relaxations with a learned potential, and not DFT, 3 runs (109 to 137 atoms): 112 to 188 s each on one shared H100.", "r²SCAN+rVV10 start of a relaxation, with the learned potential PET-MAD choosing the steps, 15 runs (109 to 137 atoms): 41 to 518 s each on 16 vCPUs (AMD EPYC, Intel Xeon).", "r²SCAN+rVV10 relaxation of a molecule in the DFT code, with the learned potential PET-MAD choosing the steps (14 atoms): 20 s on 8 vCPUs (AMD EPYC).", "r²SCAN+rVV10 single point of a molecule in the DFT code, with a search for lower electronic states (14 atoms): 36 s on 8 vCPUs (AMD EPYC).", "search for a layer's weakest molecule with the learned potential PET-MAD and D3(BJ) (123 atoms): 82 s on 16 vCPUs (AMD EPYC).", "rev-vdW-DF2 single point, with a search for lower electronic states, 5 runs (95 to 137 atoms): 89 to 131 s each on 16 vCPUs (Intel Xeon).", "optB88-vdW single point, with a search for lower electronic states, 5 runs (95 to 137 atoms): 37 to 158 s each on 16 vCPUs (AMD EPYC, Intel Xeon).", "HSE06-D3(BJ) single point, with a search for lower electronic states, 5 runs (95 to 137 atoms): 158 to 492 s each on 16 vCPUs (AMD EPYC, Intel Xeon).", "ωB97M-V single point, with a search for lower electronic states, 5 runs (95 to 137 atoms): 369 to 1,877 s each on 16 vCPUs (AMD EPYC, Intel Xeon).", "rev-vdW-DF2 single point of a molecule in the DFT code, with a search for lower electronic states (14 atoms): 19 s on 8 vCPUs (AMD EPYC).", "optB88-vdW single point of a molecule in the DFT code, with a search for lower electronic states (14 atoms): 20 s on 8 vCPUs (AMD EPYC).", "HSE06-D3(BJ) single point of a molecule in the DFT code, with a search for lower electronic states (14 atoms): 27 s on 8 vCPUs (AMD EPYC).", "ωB97M-V single point of a molecule in the DFT code, with a search for lower electronic states (14 atoms): 63 s on 8 vCPUs (AMD EPYC)."]}